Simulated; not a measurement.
{"formula": "YAlSe3", "space_group": "Pm", "property": "surface energy and band edges", "of": {"face": "(2 0 -1)", "terminations": ["Se (out of AlSe2), with Se at 0.36 Å and Y at 0.50 Å beneath it as cut", "AlSe (out of AlSe2), with Se at 0.43 Å beneath it as cut"]}, "method": {"name": "r²SCAN+rVV10 on a slab, with HSE06 for the band edges that are marked so", "program": "dft", "known_error": "In our tests on ten faces, ionisation energies were on average 0.4 eV off in HSE06 and 0.8 in r²SCAN, and up to 1.1 and 1.7 too low (MgO), and seven faces' affinities 0.3 and 0.4 eV off on average, and up to 0.9 and 1.2; the surface energy is untested."}, "notes": ["The band edges given are the crystal's own.", "The surface stress is rough: in our test on one face of a metal, it went from 0.8 to 1.9 N/m with the mesh and the thickness.", "The cut isn't flat, but goes round some atoms.", "The cut breaks 2.6 Y–Se (2.97 Å) and 1.3 Al–Se (2.42 Å) bonds per nm², for the two new faces together.", "The slab's two sides differ, so its energy and stress are their means, and any pair of numbers is in the order of the terminations.", "The slab is bare and stoichiometric. A learned potential (PET-OMat) chose its cut and starting positions, from which r²SCAN+rVV10 relaxed it, with its middle held. A reconstruction may have been missed.", "The remaining notes are on the crystal's structure and ground state.", "The gap in r²SCAN+rVV10 is typically 20 to 30% too narrow, by our tests."], "caution": "Some of these results are doubtful; see the notes after them.", "structure": {"cell": {"a": 7.256, "b": 3.887, "c": 10.224, "beta": 105.87}, "sites": [["Y", "1a", 0, 0, 0], ["Y", "1a", 0.0009, 0, 0.3758], ["Al", "1b", 0.2121, 0.5, 0.6527], ["Al", "1b", 0.5685, 0.5, 0.0159], ["Se", "1a", 0.3619, 0, 0.5849], ["Se", "1a", 0.6326, 0, 0.1611], ["Se", "1b", 0.127, 0.5, 0.2147], ["Se", "1b", 0.2325, 0.5, 0.8936], ["Se", "1b", 0.7407, 0.5, 0.8547], ["Se", "1b", 0.8812, 0.5, 0.5307]], "relaxed_in": "r²SCAN+rVV10", "starting_structure": "a calculated one from the Alexandria database", "slab": {"atoms": 50, "thickness_A": 18.1, "surface_cell": {"a": 3.89, "b": 19.74, "gamma": 90.0}}}, "values": {"mean_surface_energy_J_per_m2": 0.4, "ionisation_energy_eV": [5.39, 6.38], "electron_affinity_eV": [3.39, 4.39], "ionisation_energy_hse06_eV": [5.63, 6.69], "electron_affinity_hse06_eV": [3.2, 4.25], "work_function_eV": [4.07, 5.06], "mean_tensile_surface_stress_averaged_over_directions_N_per_m": -0.1, "outer_atoms_move_out_from_slab_middle_A": [{"Se": 0.04}, {"Se": 0.43, "Al": -0.64}]}, "ground_state": {"method": "r²SCAN+rVV10", "program": "dft", "energy_above_hull_meV_per_atom": 25, "magnetic_order": "none"}, "notes_on_the_results": {"notes": ["Relaxing forms new Al–Se bonds of 2.55 Å in place of severed ones.", "It moves Al atoms by up to 1.2 Å, so the values are of a face that has rearranged, and may no longer end as it was cut.", "The slab has next to no gap, because its faces have states of their own or charge passes between them. Moments or a larger reconstruction could open a gap and lower the energy.", "HSE06 was run on a mesh that is coarse for a slab with no gap, so its band edges are less sure."]}, "run_times": {"this_property": ["The learned potential PET-OMat, first guess at the structure, which DFT may not use (10 atoms): 11 s on 4 vCPUs (AMD EPYC).", "The learned potential PET-OMat, screening and relaxations of candidate slabs, 5 runs (at most 128 atoms): from 45 s (1 face) to 5.4 min (13 faces) on 16 vCPUs, summing to 10 min.", "r²SCAN+rVV10 single point, 28 runs: from 10 s (20 atoms, 36 k-points) to 4.6 min (100 atoms, 28 k-points, cell with vacuum) on 16 vCPUs (AMD EPYC), summing to 35 min.", "r²SCAN+rVV10 single point, 7 runs: from 15 s (10 atoms, 48 k-points) to 32 s (10 atoms, 128 k-points) on 4 vCPUs (AMD EPYC), summing to 2.3 min.", "r²SCAN+rVV10 single point (10 atoms, 756 k-points): 58 s on 16 vCPUs (Intel Xeon).", "r²SCAN+rVV10 single point, 2 runs: 4 s (10 atoms, 840 k-points) and 5 s (30 atoms, 42 k-points, cell with vacuum) on one H100 GPU.", "r²SCAN+rVV10 relaxation in a fixed cell, 2 runs (30 atoms, cell with vacuum): 38 s (5 k-points, 8 steps) and 60 s (20 k-points, 4 steps) on 16 vCPUs (AMD EPYC).", "r²SCAN+rVV10 relaxation in a fixed cell, 5 runs (cell with vacuum): from 70 s (30 atoms, 10 k-points, 8 steps) to 4.3 min (100 atoms, 6 k-points, 8 steps) on 16 vCPUs (AMD EPYC), summing to 12 min.", "r²SCAN+rVV10 single point with band energies, 3 runs (cell with vacuum): from 2.2 min (50 atoms, 16 k-points, bands at 21 k-points) to 5.1 min (100 atoms, 6 k-points, bands at 14 k-points) on 16 vCPUs (AMD EPYC), summing to 9.8 min.", "r²SCAN+rVV10 single point with band energies, 2 runs (10 atoms, bands at 1 k-point): 12 s (30 k-points) and 14 s (36 k-points) on 4 vCPUs (AMD EPYC).", "HSE06 single point with band energies (10 atoms, 36 k-points, bands at 3 k-points): 22 s on 16 vCPUs (AMD EPYC).", "HSE06 single point, 3 runs (cell with vacuum): from 2.1 min (60 atoms, 2 k-points) to 5.0 min (30 atoms, 12 k-points) on 16 vCPUs (AMD EPYC), summing to 9.3 min.", "Together these used 21 vCPU-hours and 9 s of an H100.", "These runs were for 7 cuts of its faces together."]}}